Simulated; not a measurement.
{"formula": "Ba2Nb2O7", "space_group": "Cmc2_1", "property": "spontaneous polarisation and its reversal", "method": {"name": "r²SCAN, by the Berry phase along a path from a relaxed non-polar structure, at 0 K", "program": "The DFT code, with our own scripts for that structure, the path, the branch and the barrier", "known_error": "In our tests on 22 ferroelectric phases, the polarisation at 0 K was typically 28% from the one measured at finite temperature and usually too high, by half or more in all five with barriers under 5 meV per atom. At worst it was 6.6 times the measured one in SrBi₂Ta₂O₉ and 3.5 times in Sn₂P₂S₆, or 1.9 and 2.3 times other published values, which we took up only after seeing those misses. No measurement tests the barrier or the field."}, "notes": ["The polarisation is the change from the reference, a non-polar structure halfway to the reversed crystal, on the one branch that the Berry phase follows over 7 points of a path from there to the crystal, which are interpolated and not relaxed. It is the charge that this route carries, and one that moves other atoms, or turns whole molecules, can give another size or the opposite sign.", "The reference was relaxed with its symmetry held, and is given with its own axes, origin and order of sites.", "The shifts of the crystal's sites run from the reference to the crystal, and are measured from the mean of the O atoms.", "The reference is the top of the path. Another route could be easier.", "The ideal field comes from the path's steepest slope of the energy against the polarisation, with the whole crystal turning over at once. Real crystals switch at far lower fields, by moving the walls between domains, if they don't break down first.", "The remaining notes are on the crystal's structure and ground state.", "In a wide-gap oxide of Ti, V, Nb, Ta, Mo or W, the gap in r²SCAN is typically 0 to 15% below the measured edge of absorption, by our tests."], "values": {"spontaneous_polarisation_μC_per_cm2": 33.2, "switching_barrier_upper_bound_meV_per_atom": 3.0, "polar_well_depth_upper_bound_meV_per_atom": 3.0, "ideal_switching_field_upper_bound_MV_per_cm": 1.5, "its_components_along_the_axes_μC_per_cm2": {"c": -33.2}, "quanta_between_branches_μC_per_cm2": {"c": 29.2}, "shifts_along_the_polarisation_Å": {"Ba1": -0.01, "Ba2": 0.42, "Nb1": 0.28, "Nb2": 0.03, "O1": -0.16, "O2": 0.09, "O3": 0.38, "O4": 0.34, "O5": -0.18, "O6": -0.21, "O7": -0.25}, "reference_band_gap_eV": 2.95, "reference_energy_above_the_crystal_meV_per_atom": 3.0, "reference_structure": {"space_group": "Cmcm", "cell": {"a": 4.055, "b": 27.025, "c": 5.894}, "sites": [["Ba", "4c", 0, 0.3013, 0.25], ["Ba", "4c", 0, 0.553, 0.25], ["Nb", "4c", 0, 0.1644, 0.25], ["Nb", "4c", 0, 0.9426, 0.25], ["O", "4a", 0, 0, 0], ["O", "4c", 0, 0.4492, 0.25], ["O", "4c", 0, 0.654, 0.25], ["O", "8f", 0, 0.1028, 0.5046], ["O", "8f", 0, 0.2094, 0.0206]]}}, "structure": {"cell": {"a": 4.018, "b": 27.274, "c": 6.018}, "sites": [["Ba", "4a", 0, 0.0514, 0], ["Ba", "4a", 0, 0.2008, 0.4281], ["Nb", "4a", 0, 0.3364, 0.4514], ["Nb", "4a", 0, 0.4389, 0.9934], ["O", "4a", 0, 0.0531, 0.5241], ["O", "4a", 0, 0.1528, 0.9835], ["O", "4a", 0, 0.2873, 0.6638], ["O", "4a", 0, 0.2968, 0.2121], ["O", "4a", 0, 0.3906, 0.7827], ["O", "4a", 0, 0.403, 0.2787], ["O", "4a", 0, 0.4942, 0.7898]], "relaxed_in": "r²SCAN", "starting_structure": "a guess, made by putting other elements into another crystal's structure, and relaxing or resizing it with learned potentials"}, "ground_state": {"method": "r²SCAN", "program": "dft", "energy_above_hull_meV_per_atom": 10, "magnetic_order": "none"}, "notes_on_the_results": {"notes": ["The path has a gap at every point that was calculated."]}, "run_times": {"this_property": ["r²SCAN relaxation (22 atoms, 40 k-points, 11 steps): 68 s on 16 vCPUs (AMD EPYC).", "r²SCAN single point (22 atoms, 189 k-points): 10 s on 16 vCPUs (Intel Xeon).", "r²SCAN single point with band energies (22 atoms, 40 k-points, bands at 43 k-points): 8 s on 16 vCPUs (AMD EPYC).", "r²SCAN single point with band energies (22 atoms, 40 k-points, bands at 19 k-points): 12 s on 4 vCPUs (AMD EPYC).", "r²SCAN single point with Berry-phase polarisation, 7 runs (22 atoms, 180 k-points): 38 to 87 s each on 16 vCPUs (AMD EPYC), summing to 7.6 min.", "Together these used 2.4 vCPU-hours."]}}